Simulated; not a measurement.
{"formula": "CsPb2Br5", "space_group": "I4/mcm", "property": "the elastic constants, and the bulk, shear and Young's moduli", "method": {"name": "small strains, starting from the crystal as relaxed in PBEsol", "program": "our DFT code", "run_in": "PBEsol", "as_run": ["Our DFT code strained the relaxed crystal, in PBEsol."], "by_quantity": ["bulk modulus: PBEsol, Hill's mean"], "in_general": "The cell is strained slightly along each independent direction, its atoms are relaxed, and the elastic constants are read from the stresses, in the ground state's own method and magnetic order. The moduli are Hill's means for a dense polycrystal at 0 K. They say how a perfect crystal gives at first, and nothing of when it yields or breaks. Our DFT code, VASP or ABINIT gives the forces and stresses, and our own scripts fit the constants to them. Outside our DFT code they also relax the atoms, and they correct VASP's stress for its cutoff."}, "notes": ["Our DFT code strained the relaxed crystal, in PBEsol."], "caution": "Some of these results are doubtful; see the notes after them.", "structure": {"cell": {"a": 8.377, "c": 15.257}, "sites": [["Cs", "4a", 0, 0, 0.25], ["Pb", "8h", 0.1633, 0.6633, 0], ["Br", "4c", 0, 0, 0], ["Br", "16l", 0.1519, 0.6519, 0.3727]], "relaxed_in": "PBEsol", "starting_structure": "a calculated one from the Materials Project"}, "values": {"bulk_modulus_in_GPa": 15, "shear_modulus_in_GPa": 9, "Young's_modulus_in_GPa": 24}, "notes_on_the_results": {"notes": ["Elastic constants in GPa (atoms relaxed under strains of about 1%, x along a and y in the plane of a and b): C₁₁ = 36.7, C₁₂ = 20.0, C₁₃ = 8.2, C₃₃ = 14.7, C₄₄ = 8.5, C₆₆ = 16.8.", "A polycrystal, by Hill's mean: bulk modulus 15.5 GPa, shear modulus 9.5 GPa, Young's modulus 23.6 GPa, Poisson's ratio 0.25. The crystal is so anisotropic that the mean is only a rough guide, since Reuss's and Voigt's bounds put the bulk modulus between 13.1 and 17.9 GPa."]}, "run_times": {"this_calculation": ["Our DFT code, PBEsol relaxation in a fixed cell for the elastic constants, 2 runs (16 atoms, 32 k-points, 3 steps): 13 to 14 s each on 16 vCPUs (AMD EPYC).", "Our DFT code, PBEsol relaxation in a fixed cell for the elastic constants, 3 runs (16 atoms, 32 k-points): from 9 s (1 step) to 24 s (4 steps) on 4 vCPUs (AMD EPYC), summing to 55 s.", "Together these used 11 vCPU-minutes."]}}